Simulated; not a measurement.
{"formula": "Zn2VO(C12H8N2)(PO4)2", "space_group": "P-1", "property": "a calculation that gave no result", "of": {"calculation": "magnetocrystalline anisotropy", "settings": {"functional": "r2SCAN", "self-consistent": false}}, "method": {"name": "magnetocrystalline anisotropy, for the crystal as relaxed in r²SCAN+rVV10", "program": "dft"}, "notes": ["The remaining notes are on the crystal's structure and ground state.", "Without a U, the gap in r²SCAN+rVV10 of a compound with moments on an open d shell can be several times too narrow.", "r²SCAN+rVV10 can choose the wrong magnetic order, or give one to a crystal that really has none."], "caution": "The crystal's structure or ground state is in some doubt; see the notes after the results.", "structure": {"cell": {"a": 7.882, "b": 9.039, "c": 11.683, "alpha": 82.07, "beta": 72.02, "gamma": 75.22}, "sites": [["N", "2i", 0.0786, 0.2731, 0.3408], ["N", "2i", 0.1328, 0.4566, 0.7087], ["H", "2i", 0.0295, 0.099, 0.6682], ["H", "2i", 0.1928, 0.2775, 0.8293], ["H", "2i", 0.2392, 0.6808, 0.2598], ["H", "2i", 0.2801, 0.9783, 0.4966], ["H", "2i", 0.2994, 0.0935, 0.2869], ["H", "2i", 0.4424, 0.4395, 0.3067], ["H", "2i", 0.4573, 0.1321, 0.6789], ["H", "2i", 0.4706, 0.7644, 0.5386], ["Zn", "2i", 0.0651, 0.3809, 0.1761], ["Zn", "2i", 0.4773, 0.2469, 0.9663], ["V", "2i", 0.2221, 0.8647, 0.8462], ["C", "2i", 0.0439, 0.1487, 0.5766], ["C", "2i", 0.0542, 0.6562, 0.5663], ["C", "2i", 0.079, 0.7151, 0.4454], ["C", "2i", 0.1696, 0.5136, 0.5932], ["C", "2i", 0.1816, 0.081, 0.4812], ["C", "2i", 0.1943, 0.1455, 0.364], ["C", "2i", 0.2223, 0.6337, 0.3521], ["C", "2i", 0.232, 0.3224, 0.7363], ["C", "2i", 0.3103, 0.4362, 0.4993], ["C", "2i", 0.3338, 0.4998, 0.3782], ["C", "2i", 0.38, 0.2404, 0.6503], ["C", "2i", 0.4194, 0.2972, 0.5319], ["P", "2i", 0.2159, 0.0392, 0.0739], ["P", "2i", 0.2771, 0.5759, 0.9475], ["O", "2i", 0.0245, 0.0328, 0.1571], ["O", "2i", 0.1375, 0.6672, 0.8769], ["O", "2i", 0.1829, 0.5388, 0.0778], ["O", "2i", 0.2286, 0.0202, 0.9424], ["O", "2i", 0.2511, 0.201, 0.0771], ["O", "2i", 0.3451, 0.8861, 0.7111], ["O", "2i", 0.3576, 0.9187, 0.1212], ["O", "2i", 0.3779, 0.7096, 0.9353], ["O", "2i", 0.4052, 0.4389, 0.8816]], "relaxed_in": "r²SCAN+rVV10", "starting_structure": "a measured one from the Crystallography Open Database"}, "ground_state": {"method": "r²SCAN+rVV10", "program": "dft", "energy_above_hull_meV_per_atom": 142, "magnetic_order": "ferromagnetic", "kind_of_order_is_decided_in_this_method": false}, "notes_on_the_results": {"notes": ["The anisotropy is not settled, since second variation couldn't be solved, and self-consistent runs alone aren't made for an order of so low a symmetry. The finest k-mesh has 18 points, with a smearing of 0.05 eV.", "The remaining notes are on the crystal's structure and ground state.", "The magnetic order is undecided, since the lowest states are too close to rank with confidence."]}, "run_times": {"this_calculation": ["r²SCAN single point with force-theorem magnetic anisotropy, stopped by an error (72 atoms, 18 k-points, spin-polarised): 2.8 min on 16 vCPUs (AMD EPYC).", "r²SCAN single point (72 atoms, 18 k-points, spin-polarised): 73 s on 16 vCPUs (AMD EPYC).", "pymatgen, Ewald sums of magnetic dipoles: 1 s on 4 vCPUs (AMD EPYC).", "Together these used 65 vCPU-minutes."]}}